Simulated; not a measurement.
{"material": "Hg₀.₃₇₅Cd₀.₆₂₅S₀.₆₈₇₅Te₀.₃₁₂₅/In₀.₂₅Al₀.₇₅P₀.₂₅Sb₀.₇₅ on InAs(110)", "family": "junctions between semiconductors of different families", "design": {"substrate": "InAs", "face": "110", "first": "Hg0.375Cd0.625S0.6875Te0.3125", "second": "In0.25Al0.75P0.25Sb0.75"}, "junction": "Hg₀.₃₇₅Cd₀.₆₂₅S₀.₆₈₇₅Te₀.₃₁₂₅/In₀.₂₅Al₀.₇₅P₀.₂₅Sb₀.₇₅ on InAs(110)", "substrate": "InAs", "face": "110", "method": "VASP 6.6.1, with our DFT code for an unfolding. Each layer is strained to the substrate's lattice and relaxed in r²SCAN+rVV10. Its band edges are HSE06's, plus the shift that spin–orbit coupling gives the valence edge in r²SCAN. A superlattice of the two, relaxed in r²SCAN, lines them up. An alloy's conduction edge is the centre of its lowest unfolded valley. In the second layer, high levels have a lower weight in that centre, which falls to nothing between 1.2 and 1.6 eV above the mean energy of the lower half of the valley's weight. In both layers, the small cell gives only each valley's mean over its equivalent points, which is split as the same strain splits it in the parent crystals, by their HSE06 runs. A parent with no gap, or with no run under this sign of strain, takes a similar crystal's splitting. An alloy's valence edge comes from the centre of its cell's three top levels, split again by the standard three-band formula, with its parents' calculated splitting under this strain and the cell's own strength of spin–orbit coupling. In the first layer, our DFT code unfolded the small cell's top levels in HSE06, to see which belong to Γ. In the first layer, the highest three do.", "check_against_measurements": {"summary": "Against 14 measured junctions between families, the barrier for holes missed by 0.38 eV on average and by up to 0.75. Ten have germanium or its tin alloy as one side, six of them from one laboratory, and all ten steps came out too large in size. Only two join a III–V to a II–VI, and both came out about 0.2 eV too small. The other two, with silicon and copper chloride, came out 0.6 eV too small, and silicon-rich layers were left out of these rules after that was seen. Ten were measured on (001), where the offset depends on the interface's make-up, and all were calculated on (110). Barriers for electrons missed by 0.34 on average, their changes were no better than predicting none, and the gaps weren't scored.", "properties": {"barrier for holes": {"bar": "missed, with values 0.38 eV off on average against a bar of 0.34, though its error in a change is 0.17 where predicting no change has 0.49", "least_change_taken_as_resolved": "0.65 eV"}}, "failed": {"barrier for electrons": "an error in a change of 0.34 eV, against a bar of 0.17 and 0.33 for predicting no change"}}, "limits": "The atoms are at rest and the interfaces abrupt. Each layer is taken as coherent and uniform, whether or not it could be grown so. This method's gaps are mostly too small, by up to about 0.3 eV in cubic III–V compounds, 0.5 in cubic II–VI ones and 0.9 in ZnO, so it can close a narrow gap that is really open. Real interfaces between families mix and dope each other, which is left out. Against the centre of the top levels in cells of 256 atoms, in r²SCAN without spin–orbit coupling, an alloy's valence edge was mostly within 0.04 eV, but up to 0.12 too low in alloys of very unlike anions, whose highest, partly localised level lay up to 0.18 above it. The small cell also mixes the valleys, so the conduction edge can lie 0.3 eV or more above the cell's lowest level, and is then uncertain by about 0.1. The check against measurements was made without the lower weight of high levels or the parents' splitting of the valleys, so it doesn't test those steps.", "definition": "A barrier is the step in energy that a carrier meets in passing from the first layer into the second, as the mean of the superlattice's two interfaces. For electrons it is the second layer's conduction edge less the first's, and for holes the first layer's valence edge less the second's.", "barriers_eV": {"HSE06": {"electrons": 1.361, "holes": -0.569}, "HSE06 with spin–orbit coupling": {"electrons": 1.361, "holes": -0.615}}, "alignment_as_calculated": "of type II, with electrons in the first layer and holes in the second, whose edges lie 0.12 eV apart (within the method's error of touching), though its smaller barrier is near enough to zero for the method's error to change the type", "first_layer": {"material": "Hg0.375Cd0.625S0.6875Te0.3125", "cell": "one special quasirandom structure of 32 atoms", "unstrained_a_by_Vegards_law_A": 6.084, "mean_strain_in_plane_percent": 0.03, "strain_along_growth_axis_percent": -0.16, "mean_tensile_stress_in_plane_GPa": 0.1, "mean_bond_lengths_A": {"Cd–S": 2.56, "Cd–Te": 2.795, "Hg–S": 2.589, "Hg–Te": 2.785}, "band_gap_eV": {"HSE06": 0.873, "HSE06 with spin–orbit coupling": 0.735}, "HSE06_valleys_above_conduction_edge_eV": {"Γ": [0.0], "L": [1.73, 1.73, 1.74, 1.74], "X": [2.68, 2.68, 2.68], "Δ": [2.74, 2.74, 2.74]}, "splitting_of_top_two_valence_bands_from_its_parents_under_this_strain_eV": 0.002, "small_cells_own_highest_level_above_the_valence_edge_eV": 0.101, "structure_before_relaxing": {"cell_A": [[8.607, 0.0, 0.0], [0.0, 12.172, 0.0], [0.0, 0.0, 8.602]], "symbols": ["Hg", "Te", "Hg", "S", "Cd", "S", "Hg", "Te", "Hg", "S", "Cd", "Te", "Hg", "S", "Cd", "S", "Cd", "Te", "Cd", "S", "Cd", "Te", "Cd", "S", "Hg", "S", "Cd", "S", "Cd", "S", "Cd", "S"], "positions_A": [[0.0, 0.0, 1.075], [0.0, 1.522, 3.226], [2.152, 3.043, 3.226], [2.152, 4.564, 1.075], [0.0, 0.0, 5.376], [0.0, 1.522, 7.527], [2.152, 3.043, 7.527], [2.152, 4.564, 5.376], [0.0, 6.086, 1.075], [0.0, 7.608, 3.226], [2.152, 9.129, 3.226], [2.152, 10.65, 1.075], [0.0, 6.086, 5.376], [0.0, 7.608, 7.527], [2.152, 9.129, 7.527], [2.152, 10.65, 5.376], [4.303, 0.0, 1.075], [4.303, 1.522, 3.226], [6.455, 3.043, 3.226], [6.455, 4.564, 1.075], [4.303, 0.0, 5.376], [4.303, 1.522, 7.527], [6.455, 3.043, 7.527], [6.455, 4.564, 5.376], [4.303, 6.086, 1.075], [4.303, 7.608, 3.226], [6.455, 9.129, 3.226], [6.455, 10.65, 1.075], [4.303, 6.086, 5.376], [4.303, 7.608, 7.527], [6.455, 9.129, 7.527], [6.455, 10.65, 5.376]]}, "structure_after_relaxing": {"cell_A": [[8.607, 0.0, 0.0], [0.0, 12.172, 0.0], [0.0, 0.0, 8.59]], "symbols": ["Hg", "Te", "Hg", "S", "Cd", "S", "Hg", "Te", "Hg", "S", "Cd", "Te", "Hg", "S", "Cd", "S", "Cd", "Te", "Cd", "S", "Cd", "Te", "Cd", "S", "Hg", "S", "Cd", "S", "Cd", "S", "Cd", "S"], "positions_A": [[-0.122, 0.01, 0.98], [-0.09, 1.539, 3.285], [2.165, 3.139, 3.022], [2.119, 4.702, 0.995], [-0.018, -0.183, 5.526], [-0.102, 1.515, 7.482], [2.014, 2.969, 7.608], [2.167, 4.681, 5.378], [0.016, 6.197, 1.077], [-0.063, 7.645, 3.21], [2.137, 8.939, 3.355], [2.133, 10.526, 1.059], [-0.1, 6.249, 5.356], [-0.063, 7.636, 7.521], [2.142, 8.901, 7.39], [2.094, 10.499, 5.393], [4.506, -0.192, 1.09], [4.397, 1.513, 3.262], [6.45, 3.425, 3.226], [6.473, 4.721, 1.037], [4.268, -0.324, 5.388], [4.38, 1.513, 7.505], [6.592, 3.245, 7.518], [6.462, 4.707, 5.416], [4.276, 6.129, 1.052], [4.347, 7.624, 3.218], [6.452, 9.119, 3.217], [6.517, 10.479, 1.06], [4.469, 6.263, 5.381], [4.35, 7.632, 7.518], [6.447, 9.088, 7.528], [6.467, 10.507, 5.39]]}}, "second_layer": {"material": "In0.25Al0.75P0.25Sb0.75", "cell": "one special quasirandom structure of 32 atoms", "unstrained_a_by_Vegards_law_A": 6.084, "mean_strain_in_plane_percent": 0.03, "strain_along_growth_axis_percent": -0.1, "mean_tensile_stress_in_plane_GPa": 0.3, "mean_bond_lengths_A": {"Al–P": 2.449, "Al–Sb": 2.661, "In–P": 2.588, "In–Sb": 2.782}, "band_gap_eV": {"HSE06": 1.664, "HSE06 with spin–orbit coupling": 1.48}, "HSE06_valleys_above_conduction_edge_eV": {"X": [0.0, 0.0, 0.0], "Δ": [0.02, 0.02, 0.02], "Γ": [0.11], "L": [0.12, 0.12, 0.13, 0.13]}, "splitting_of_top_two_valence_bands_from_its_parents_under_this_strain_eV": 0.003, "small_cells_own_highest_level_above_the_valence_edge_eV": 0.044, "structure_before_relaxing": {"cell_A": [[8.607, 0.0, 0.0], [0.0, 12.172, 0.0], [0.0, 0.0, 8.602]], "symbols": ["In", "Sb", "In", "Sb", "In", "P", "Al", "P", "Al", "Sb", "In", "Sb", "Al", "Sb", "Al", "Sb", "Al", "P", "Al", "Sb", "Al", "Sb", "Al", "P", "Al", "Sb", "Al", "Sb", "Al", "Sb", "Al", "Sb"], "positions_A": [[0.0, 0.0, 1.075], [0.0, 1.522, 3.226], [2.152, 3.043, 3.226], [2.152, 4.564, 1.075], [0.0, 0.0, 5.376], [0.0, 1.522, 7.527], [2.152, 3.043, 7.527], [2.152, 4.564, 5.376], [0.0, 6.086, 1.075], [0.0, 7.608, 3.226], [2.152, 9.129, 3.226], [2.152, 10.65, 1.075], [0.0, 6.086, 5.376], [0.0, 7.608, 7.527], [2.152, 9.129, 7.527], [2.152, 10.65, 5.376], [4.303, 0.0, 1.075], [4.303, 1.522, 3.226], [6.455, 3.043, 3.226], [6.455, 4.564, 1.075], [4.303, 0.0, 5.376], [4.303, 1.522, 7.527], [6.455, 3.043, 7.527], [6.455, 4.564, 5.376], [4.303, 6.086, 1.075], [4.303, 7.608, 3.226], [6.455, 9.129, 3.226], [6.455, 10.65, 1.075], [4.303, 6.086, 5.376], [4.303, 7.608, 7.527], [6.455, 9.129, 7.527], [6.455, 10.65, 5.376]]}, "structure_after_relaxing": {"cell_A": [[8.607, 0.0, 0.0], [0.0, 12.172, 0.0], [0.0, 0.0, 8.595]], "symbols": ["In", "Sb", "In", "Sb", "In", "P", "Al", "P", "Al", "Sb", "In", "Sb", "Al", "Sb", "Al", "Sb", "Al", "P", "Al", "Sb", "Al", "Sb", "Al", "P", "Al", "Sb", "Al", "Sb", "Al", "Sb", "Al", "Sb"], "positions_A": [[-0.026, 0.207, 0.882], [-0.088, 1.672, 3.249], [2.302, 3.085, 3.355], [2.15, 4.565, 0.979], [-0.023, 0.111, 5.517], [-0.011, 1.803, 7.436], [2.037, 3.088, 7.358], [2.152, 4.572, 5.471], [-0.042, 6.041, 1.07], [-0.083, 7.435, 3.292], [2.145, 9.082, 3.239], [2.248, 10.753, 1.001], [-0.027, 5.799, 5.393], [-0.007, 7.552, 7.471], [2.204, 9.099, 7.506], [2.259, 10.737, 5.449], [4.354, 0.21, 1.215], [4.414, 1.552, 3.279], [6.301, 3.084, 3.389], [6.439, 4.46, 1.065], [4.349, 0.156, 5.248], [4.315, 1.623, 7.484], [6.563, 3.087, 7.357], [6.431, 4.485, 5.387], [4.329, 6.034, 1.035], [4.373, 7.4, 3.289], [6.449, 9.064, 3.249], [6.378, 10.638, 1.078], [4.31, 5.788, 5.435], [4.313, 7.505, 7.465], [6.41, 9.09, 7.505], [6.366, 10.631, 5.375]]}}, "superlattice_before_relaxing": {"cell_A": [[8.607, 0.0, 0.0], [0.0, 12.172, 0.0], [0.0, 0.0, 34.371]], "symbols": ["Hg", "Te", "Hg", "S", "Cd", "S", "Hg", "Te", "Hg", "S", "Cd", "Te", "Hg", "S", "Cd", "S", "Cd", "Te", "Cd", "S", "Cd", "Te", "Cd", "S", "Hg", "S", "Cd", "S", "Cd", "S", "Cd", "S", "Hg", "Te", "Hg", "S", "Cd", "S", "Hg", "Te", "Hg", "S", "Cd", "Te", "Hg", "S", "Cd", "S", "Cd", "Te", "Cd", "S", "Cd", "Te", "Cd", "S", "Hg", "S", "Cd", "S", "Cd", "S", "Cd", "S", "In", "Sb", "In", "Sb", "In", "P", "Al", "P", "Al", "Sb", "In", "Sb", "Al", "Sb", "Al", "Sb", "Al", "P", "Al", "Sb", "Al", "Sb", "Al", "P", "Al", "Sb", "Al", "Sb", "Al", "Sb", "Al", "Sb", "In", "Sb", "In", "Sb", "In", "P", "Al", "P", "Al", "Sb", "In", "Sb", "Al", "Sb", "Al", "Sb", "Al", "P", "Al", "Sb", "Al", "Sb", "Al", "P", "Al", "Sb", "Al", "Sb", "Al", "Sb", "Al", "Sb"], "positions_A": [[8.485, 0.01, 0.98], [8.517, 1.539, 3.285], [2.165, 3.139, 3.022], [2.119, 4.702, 0.995], [8.589, 11.989, 5.526], [8.505, 1.515, 7.482], [2.014, 2.969, 7.608], [2.167, 4.681, 5.378], [0.016, 6.197, 1.077], [8.544, 7.645, 3.21], [2.137, 8.939, 3.355], [2.133, 10.526, 1.059], [8.507, 6.249, 5.356], [8.544, 7.636, 7.521], [2.142, 8.901, 7.39], [2.094, 10.499, 5.393], [4.506, 11.98, 1.09], [4.397, 1.513, 3.262], [6.45, 3.425, 3.226], [6.473, 4.721, 1.037], [4.268, 11.848, 5.388], [4.38, 1.513, 7.505], [6.592, 3.245, 7.518], [6.462, 4.707, 5.416], [4.276, 6.129, 1.052], [4.347, 7.624, 3.218], [6.452, 9.119, 3.217], [6.517, 10.479, 1.06], [4.469, 6.263, 5.381], [4.35, 7.632, 7.518], [6.447, 9.088, 7.528], [6.467, 10.507, 5.39], [8.485, 0.01, 9.57], [8.517, 1.539, 11.875], [2.165, 3.139, 11.612], [2.119, 4.702, 9.586], [8.589, 11.989, 14.116], [8.505, 1.515, 16.072], [2.014, 2.969, 16.198], [2.167, 4.681, 13.969], [0.016, 6.197, 9.667], [8.544, 7.645, 11.8], [2.137, 8.939, 11.945], [2.133, 10.526, 9.649], [8.507, 6.249, 13.947], [8.544, 7.636, 16.111], [2.142, 8.901, 15.981], [2.094, 10.499, 13.983], [4.506, 11.98, 9.68], [4.397, 1.513, 11.853], [6.45, 3.425, 11.817], [6.473, 4.721, 9.627], [4.268, 11.848, 13.978], [4.38, 1.513, 16.096], [6.592, 3.245, 16.108], [6.462, 4.707, 14.007], [4.276, 6.129, 9.643], [4.347, 7.624, 11.808], [6.452, 9.119, 11.807], [6.517, 10.479, 9.65], [4.469, 6.263, 13.971], [4.35, 7.632, 16.108], [6.447, 9.088, 16.119], [6.467, 10.507, 13.98], [8.581, 0.207, 18.063], [8.519, 1.672, 20.429], [2.302, 3.085, 20.535], [2.15, 4.565, 18.16], [8.584, 0.111, 22.698], [8.596, 1.803, 24.617], [2.037, 3.088, 24.538], [2.152, 4.572, 22.651], [8.565, 6.041, 18.25], [8.524, 7.435, 20.472], [2.145, 9.082, 20.419], [2.248, 10.753, 18.181], [8.58, 5.799, 22.574], [8.6, 7.552, 24.651], [2.204, 9.099, 24.686], [2.259, 10.737, 22.63], [4.354, 0.21, 18.396], [4.414, 1.552, 20.46], [6.301, 3.084, 20.57], [6.439, 4.46, 18.246], [4.349, 0.156, 22.429], [4.315, 1.623, 24.665], [6.563, 3.087, 24.537], [6.431, 4.485, 22.568], [4.329, 6.034, 18.215], [4.373, 7.4, 20.469], [6.449, 9.064, 20.43], [6.378, 10.638, 18.259], [4.31, 5.788, 22.616], [4.313, 7.505, 24.646], [6.41, 9.09, 24.686], [6.366, 10.631, 22.555], [8.581, 0.207, 26.658], [8.519, 1.672, 29.024], [2.302, 3.085, 29.131], [2.15, 4.565, 26.755], [8.584, 0.111, 31.293], [8.596, 1.803, 33.212], [2.037, 3.088, 33.134], [2.152, 4.572, 31.246], [8.565, 6.041, 26.845], [8.524, 7.435, 29.068], [2.145, 9.082, 29.015], [2.248, 10.753, 26.776], [8.58, 5.799, 31.169], [8.6, 7.552, 33.246], [2.204, 9.099, 33.281], [2.259, 10.737, 31.225], [4.354, 0.21, 26.991], [4.414, 1.552, 29.055], [6.301, 3.084, 29.165], [6.439, 4.46, 26.841], [4.349, 0.156, 31.024], [4.315, 1.623, 33.26], [6.563, 3.087, 33.132], [6.431, 4.485, 31.163], [4.329, 6.034, 26.81], [4.373, 7.4, 29.064], [6.449, 9.064, 29.025], [6.378, 10.638, 26.854], [4.31, 5.788, 31.211], [4.313, 7.505, 33.241], [6.41, 9.09, 33.281], [6.366, 10.631, 31.151]]}, "superlattice_after_relaxing": {"cell_A": [[8.607, 0.0, 0.0], [0.0, 12.172, 0.0], [0.0, 0.0, 34.371]], "symbols": ["Hg", "Te", "Hg", "S", "Cd", "S", "Hg", "Te", "Hg", "S", "Cd", "Te", "Hg", "S", "Cd", "S", "Cd", "Te", "Cd", "S", "Cd", "Te", "Cd", "S", "Hg", "S", "Cd", "S", "Cd", "S", "Cd", "S", "Hg", "Te", "Hg", "S", "Cd", "S", "Hg", "Te", "Hg", "S", "Cd", "Te", "Hg", "S", "Cd", "S", "Cd", "Te", "Cd", "S", "Cd", "Te", "Cd", "S", "Hg", "S", "Cd", "S", "Cd", "S", "Cd", "S", "In", "Sb", "In", "Sb", "In", "P", "Al", "P", "Al", "Sb", "In", "Sb", "Al", "Sb", "Al", "Sb", "Al", "P", "Al", "Sb", "Al", "Sb", "Al", "P", "Al", "Sb", "Al", "Sb", "Al", "Sb", "Al", "Sb", "In", "Sb", "In", "Sb", "In", "P", "Al", "P", "Al", "Sb", "In", "Sb", "Al", "Sb", "Al", "Sb", "Al", "P", "Al", "Sb", "Al", "Sb", "Al", "P", "Al", "Sb", "Al", "Sb", "Al", "Sb", "Al", "Sb"], "positions_A": [[8.583, 0.371, 0.668], [8.462, 1.281, 3.299], [2.145, 2.779, 2.909], [2.088, 4.444, 0.908], [8.589, 11.754, 5.556], [8.52, 1.33, 7.454], [2.031, 2.812, 7.422], [2.174, 4.489, 5.199], [0.015, 6.184, 0.934], [8.531, 7.479, 3.196], [2.122, 8.778, 3.308], [2.07, 10.553, 1.074], [8.525, 6.079, 5.36], [8.558, 7.445, 7.527], [2.153, 8.73, 7.377], [2.115, 10.316, 5.37], [4.483, 12.033, 0.724], [4.434, 1.266, 3.161], [6.451, 3.222, 3.147], [6.482, 4.497, 0.911], [4.292, 11.679, 5.363], [4.382, 1.314, 7.509], [6.591, 3.051, 7.428], [6.465, 4.532, 5.334], [4.247, 6.071, 0.989], [4.343, 7.485, 3.232], [6.45, 8.98, 3.102], [6.545, 10.481, 0.946], [4.469, 6.092, 5.372], [4.346, 7.432, 7.517], [6.446, 8.885, 7.489], [6.467, 10.298, 5.342], [8.484, -0.175, 9.555], [8.529, 1.356, 11.856], [2.181, 2.946, 11.492], [2.127, 4.502, 9.491], [8.616, 11.748, 14.054], [8.567, 1.296, 15.982], [1.978, 2.921, 16.383], [2.204, 4.412, 13.925], [0.024, 5.996, 9.692], [8.552, 7.426, 11.836], [2.143, 8.719, 11.917], [2.143, 10.349, 9.648], [8.603, 6.012, 14.014], [8.572, 7.532, 16.241], [2.17, 8.988, 16.203], [2.111, 10.253, 13.979], [4.508, 11.83, 9.746], [4.402, 1.324, 11.963], [6.458, 3.247, 11.779], [6.484, 4.512, 9.573], [4.282, 11.604, 14.085], [4.343, 1.318, 16.197], [6.626, 3.002, 16.026], [6.485, 4.549, 13.964], [4.29, 5.914, 9.639], [4.356, 7.415, 11.8], [6.463, 8.897, 11.742], [6.506, 10.298, 9.611], [4.447, 6.047, 13.964], [4.333, 7.502, 16.122], [6.433, 9.051, 16.166], [6.483, 10.282, 13.922], [8.564, 0.107, 18.235], [8.519, 1.878, 20.386], [2.305, 3.294, 20.601], [2.154, 4.844, 18.267], [8.583, 0.308, 22.667], [8.589, 1.962, 24.632], [2.027, 3.252, 24.606], [2.143, 4.739, 22.729], [8.522, 6.25, 18.142], [8.518, 7.557, 20.447], [2.149, 9.184, 20.515], [2.29, 10.81, 18.281], [8.577, 5.954, 22.576], [8.596, 7.729, 24.638], [2.198, 9.276, 24.727], [2.254, 10.912, 22.671], [4.365, 0.247, 18.602], [4.414, 1.748, 20.522], [6.298, 3.295, 20.598], [6.432, 4.637, 18.254], [4.347, 0.33, 22.474], [4.31, 1.796, 24.697], [6.561, 3.254, 24.585], [6.432, 4.646, 22.616], [4.369, 6.247, 18.03], [4.366, 7.494, 20.413], [6.431, 9.155, 20.558], [6.326, 10.666, 18.404], [4.307, 5.939, 22.607], [4.309, 7.682, 24.629], [6.409, 9.266, 24.753], [6.366, 10.806, 22.622], [8.577, 0.362, 26.667], [8.512, 1.846, 29.025], [2.295, 3.259, 29.204], [2.144, 4.742, 26.817], [8.558, 0.307, 31.304], [8.57, 2.043, 33.207], [2.031, 3.313, 33.284], [2.142, 4.748, 31.33], [8.562, 6.227, 26.835], [8.514, 7.617, 29.058], [2.131, 9.279, 29.101], [2.245, 10.911, 26.83], [8.557, 5.923, 31.11], [8.566, 7.71, 33.083], [2.163, 9.168, 33.244], [2.265, 10.959, 31.307], [4.348, 0.373, 26.994], [4.409, 1.732, 29.019], [6.293, 3.253, 29.207], [6.435, 4.646, 26.882], [4.354, 0.393, 30.994], [4.304, 1.855, 33.183], [6.533, 3.324, 33.288], [6.421, 4.638, 31.221], [4.321, 6.218, 26.806], [4.357, 7.582, 29.072], [6.435, 9.244, 29.125], [6.372, 10.8, 26.933], [4.315, 5.95, 31.203], [4.331, 7.68, 33.207], [6.436, 9.261, 33.425], [6.334, 10.816, 31.272]]}, "run_times": ["HSE06 levels of the 32-atom cell in our DFT code (32 atoms): 46 s on 16 vCPUs (Intel Xeon)."]}